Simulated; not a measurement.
{"formula": "Lu2O3", "space_group": "Ia-3", "property": "relaxed structure and ground state", "method": {"name": "HSEsol", "program": "dft", "in_general": "The crystal is relaxed with density functional theory in a plane-wave PAW code, using HSEsol, a hybrid of PBEsol with a quarter of exact exchange at short range, with spin. DFT starts from a learned potential's guess (PET-MAD or PET-OMat) where that lies near the starting structure, and from the starting structure too where the guess goes far. A few collinear magnetic orders are tried wherever a moment survives, and the relaxation keeps the starting symmetry unless such an order lowers it. All this is at 0 K, for perfectly ordered crystals, without zero-point energy, spin–orbit coupling, a Hubbard U or long-range dispersion forces. Here r²SCAN relaxes each crystal first and searches its magnetic orders. HSEsol then relaxes it again on a coarser k-mesh, and its energy is corrected to the usual mesh by the change that r²SCAN shows between the two. In HSE06, where we tested it, that leaves an error of about 2 meV per atom in an insulator, and up to 20 in a metal. Where both functionals give a crystal no moments and a gap of over 0.15 eV, and r²SCAN shows that the coarser mesh displaces its structure, that is corrected in the same way.", "caveats": ["HSEsol keeps HSE06's screening length, which HSE06's authors chose partly by its agreement with 13 solids' measured band gaps, and this crystal may have been among them."]}, "values": {"volume_Å3_per_atom": 13.68, "density_g_per_cm3": 9.66, "formation_energy_eV_per_atom": -3.777, "band_gap_eV": 5.28, "least_direct_gap_eV": 5.28, "magnetic_order": "none"}, "structure": {"cell": {"a": 10.305}, "sites": [["Lu", "8a", 0, 0, 0], ["Lu", "24d", 0.2834, 0, 0.25], ["O", "48e", 0.0976, 0.1414, 0.63]], "relaxed_in": "HSEsol", "starting_structure": "a published one from the Crystallography Open Database, whose coordinates are uncertain", "before_relaxation": {"space_group": "Ia-3", "cell": {"a": 10.396}, "sites": [["Lu", "8a", 0, 0, 0], ["Lu", "24d", 0.28, 0, 0.25], ["O", "48e", 0.105, 0.135, 0.63]]}}, "measured": ["Measured at an unlisted temperature: a = 10.396 Å (Bommer, Zeitschrift für anorganische und allgemeine Chemie 241, 273, 1939; COD 1537844). Cells that old were often given in kX units, and so may be 0.2% too short. The relaxed volume is 2.6% smaller. Only the cell is compared, since that entry's coordinates are uncertain."], "notes_on_the_results": {"notes": ["Relaxed Lu₂O₃: space group Ia-3, 40 atoms in the primitive cell, 13.68 Å³ per atom, 9.66 g/cm³", "Neighbours: Lu1 has 6 O at 2.22 Å [LuO₆ octahedron, angles 80 to 100°]. Lu2 has 6 O (2 at 2.18, 2 at 2.20 and 2 at 2.27 Å). O has 4 Lu at 2.18 to 2.27 Å. The shortest Lu–Lu distance is 3.41 Å.", "Formation energy: −3.777 eV per atom, from hcp Lu (space group P6_3/mmc, ferromagnetic in the lowest state that our search found in HSEsol, unlike the real metal) and O₂ molecules.", "Magnetism: no moments.", "r²SCAN had relaxed the crystal to 13.89 Å³ per atom.", "Band gap (HSEsol): 5.28 eV, direct, at Γ. On this structure r²SCAN's gap is 4.13 eV, and direct."]}, "run_times": {"this_calculation": ["The learned potential PET-MAD, first guess at the structure, which DFT may not use (40 atoms): 10 s on 4 vCPUs (Intel Xeon).", "r²SCAN single point, 2 runs (40 atoms): 10 s (2×2×2 k-mesh) and 38 s (3×3×3 k-mesh, spin-polarised) on 4 vCPUs (AMD EPYC).", "r²SCAN single point, 2 runs (40 atoms, 5×5×5 k-mesh): 9 to 16 s each on 16 vCPUs.", "r²SCAN relaxation (40 atoms, 3×3×3 k-mesh, 5 steps): 8 s on 16 vCPUs (AMD EPYC).", "HSEsol relaxation (40 atoms, 2×2×2 k-mesh, 5 steps): 4.9 min on 16 vCPUs (AMD EPYC).", "r²SCAN single point with band energies (40 atoms, 3×3×3 k-mesh, bands at 25 k-points): 15 s on 16 vCPUs (AMD EPYC).", "r²SCAN single point with band energies (40 atoms, 3×3×3 k-mesh, bands at 2 k-points): 18 s on 4 vCPUs (AMD EPYC).", "HSEsol single point (40 atoms, 3×3×3 k-mesh): 1.7 min on 16 vCPUs (AMD EPYC).", "Together these used 2.1 vCPU-hours."]}}